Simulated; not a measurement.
{"formula": "SiO2", "space_group": "Fd-3m", "property": "orbital make-up of the electronic states", "method": {"name": "r²SCAN, with Löwdin's projections of the states", "program": "our DFT code", "known_error": "In our tests on 61 crystals, our DFT code and VASP agreed within 0.05 eV on a centre and 1 point on a share nine times in ten, but another choice of orbitals often changes a share by 10 to 60% of itself, and typically moves a centre by 0.1 eV, or by 0.3 for an early metal's d and 0.7 for a metal's p."}, "notes": ["Our DFT code projects the states on free atoms' orbitals, made orthogonal by Löwdin's method, and our own script averages over energy, so counts and shares are approximate.", "A shell's centre is the mean energy of the middle 80% of its filled states, over all its element's atoms, and its marks are the means around their 10% and 90% points. Its count includes its share of the bonds, so a formally empty shell has one too.", "What a shell has below the lowest energy that is counted, as in the 2s bands of N, O and F, is left out, so its count can be short.", "Energies are from the valence-band top, and states are counted down to −12 eV. A shell may have gaps between its marks, so its centre is a mean and needn't be a level. Weight in a distant band can pull a mark far out, and the centre too.", "The shares of the highest filled and the lowest empty state are means over any states that are degenerate with them. Those within 0.3 eV can differ, since a flatter band nearby can outweigh that state.", "The remaining notes are on the crystal's structure and ground state.", "The gap in r²SCAN is typically 20 to 30% too narrow, by our tests."], "caution": "Some of these results are doubtful; see the notes after them.", "structure": {"origin_choice": 2, "cell": {"a": 7.401}, "sites": [["Si", "8a", 0.125, 0.125, 0.125], ["O", "16c", 0, 0, 0]], "relaxed_in": "r²SCAN", "starting_structure": "a calculated one from the Materials Project"}, "values": {"filled_shells": {"Si 3p": {"electrons_per_atom": 0.9, "centre_eV": -4.82, "lower_mark_eV": -7.2, "upper_mark_eV": -1.9}, "O 2p": {"electrons_per_atom": 5.2, "centre_eV": -2.9, "lower_mark_eV": -7.2, "upper_mark_eV": -0.5}}, "shares_within_0.3_eV_of_the_valence_band_top_percent": {"O 2p": 99, "the rest": 1}, "shares_within_0.3_eV_of_the_conduction_band_bottom_percent": {"Si 3p": 8, "O 2p": 1, "the rest": 91}, "shares_of_the_highest_filled_state_percent": {"O 2p": 100}, "shares_of_the_lowest_empty_state_percent": {"the rest": 100}}, "ground_state": {"method": "r²SCAN", "program": "our DFT code", "energy_above_hull_meV_per_atom": 25, "magnetic_order": "none"}, "notes_on_the_results": {"notes": ["The rest of the states lies in shells that aren't named, such as most elements' outer s, or in no orbital, as between the atoms. At the conduction-band bottom it is so large that the named shells are a poor description.", "The remaining notes are on the crystal's structure and ground state.", "The crystal lies 25 meV per atom above another structure of this formula, a measured one (COD 9005017) in space group P3_221."]}, "run_times": {"this_property": ["Our DFT code, r²SCAN single point with density of states (6 atoms, 6×6×6 k-mesh, 13×13×13 k-mesh for the density of states): 5 s on 4 vCPUs (AMD EPYC)."]}}